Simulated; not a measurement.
{"formula": "AgInZrTe3", "space_group": "P2_1/m", "property": "orbital make-up of the electronic states", "method": {"name": "r²SCAN+rVV10, with Löwdin's projections of the states", "program": "our DFT code", "known_error": "In our tests on 61 crystals, our DFT code and VASP agreed within 0.05 eV on a centre and 1 point on a share nine times in ten, but another choice of orbitals often changes a share by 10 to 60% of itself, and typically moves a centre by 0.1 eV, or by 0.3 for an early metal's d and 0.7 for a metal's p."}, "notes": ["Our DFT code projects the states on free atoms' orbitals, made orthogonal by Löwdin's method, and our own script averages over energy, so counts and shares are approximate.", "A shell's centre is the mean energy of the middle 80% of its filled states, over all its element's atoms, and its marks are the means around their 10% and 90% points. Its count includes its share of the bonds, so a formally empty shell has one too.", "The shares of the highest filled and the lowest empty state are means over any states that are degenerate with them. Those within 0.3 eV can differ, since a flatter band nearby can outweigh that state.", "The rest of the states lies in shells that aren't named, such as most elements' outer s, or in no orbital, as between the atoms. Most metals' empty p shells aren't projected on, so their neighbours' counts and shares take in part of that weight.", "These states are calculated without spin–orbit coupling, which would split In 5p and Te 5p.", "The remaining notes are on the crystal's structure and ground state.", "r²SCAN+rVV10 puts Cu's and Ag's filled d levels too high, so such a compound's gap is typically 0.6 to 1.1 eV too narrow, and can close."], "values": {"filled_shells": {"Ag 4d": {"electrons_per_atom": 9.8, "centre_eV": -5.19, "lower_mark_eV": -6.0, "upper_mark_eV": -3.6}, "In 5s": {"electrons_per_atom": 1.8, "centre_eV": -4.02, "lower_mark_eV": -6.5, "upper_mark_eV": -1.1}, "In 5p": {"electrons_per_atom": 1.2, "centre_eV": null, "lower_mark_eV": null, "upper_mark_eV": -1.9}, "Zr 4d": {"electrons_per_atom": 2.9, "centre_eV": -3.13, "lower_mark_eV": null, "upper_mark_eV": -1.3}, "Te 5s": {"electrons_per_atom": 1.8, "centre_eV": -11.7, "lower_mark_eV": -12.2, "upper_mark_eV": -8.8}, "Te 5p": {"electrons_per_atom": 4.4, "centre_eV": -3.18, "lower_mark_eV": -5.6, "upper_mark_eV": -1.4}}, "shares_within_0.3_eV_of_the_valence_band_top_percent": {"Te 5p": 48, "Zr 4d": 24, "In 5s": 20, "In 5p": 2, "Te 5s": 2, "Ag 4d": 1, "the rest": 3}, "shares_within_0.3_eV_of_the_conduction_band_bottom_percent": {"Zr 4d": 70, "Te 5p": 16, "In 5p": 3, "In 5s": 3, "Te 5s": 2, "Ag 4d": 1, "the rest": 6}, "shares_of_the_highest_filled_state_percent": {"Zr 4d": 42, "Te 5p": 37, "In 5s": 13, "Ag 4d": 2, "Te 5s": 1, "In 5p": 1, "the rest": 4}, "shares_of_the_lowest_empty_state_percent": {"Zr 4d": 78, "Te 5p": 11, "In 5p": 2, "Te 5s": 1, "In 5s": 1, "Ag 4d": 1, "the rest": 6}}, "structure": {"cell": {"a": 8.839, "b": 4.147, "c": 10.005, "beta": 107.73}, "sites": [["Ag", "2e", 0.0787, 0.25, 0.0968], ["In", "2e", 0.2242, 0.25, 0.7583], ["Zr", "2e", 0.6932, 0.25, 0.672], ["Te", "2e", 0.096, 0.25, 0.3766], ["Te", "2e", 0.5526, 0.25, 0.3589], ["Te", "2e", 0.7337, 0.25, 0.9659]], "relaxed_in": "r²SCAN+rVV10", "starting_structure": "a calculated one from the Alexandria database"}, "ground_state": {"method": "r²SCAN+rVV10", "program": "our DFT code", "energy_above_hull_meV_per_atom": 66, "magnetic_order": "none"}, "notes_on_the_results": {"notes": ["Part of In 5p lies far down, among the s bands, which pull its lower mark down to −11.9 eV, and can pull its centre too, which comes out at −5.14 eV, so neither is given as a value.", "Part of Zr 4d lies far down, among the s bands, which pull its lower mark down to −7.8 eV, so that isn't given as a value.", "Energies are from the valence-band top, and states are counted down to −12 eV, or −17 for In 5s, In 5p, Zr 4d, Te 5s and Te 5p. A shell may have gaps between its marks, so its centre is a mean and needn't be a level. Weight in a distant band can pull a mark far out, and the centre too."]}, "run_times": {"this_property": ["Our DFT code, r²SCAN+rVV10 single point with density of states (12 atoms, 84 k-points, 588-point k-mesh for the density of states): 36 s on 16 vCPUs (AMD EPYC)."]}}